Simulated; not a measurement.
{"formula": "RuS2", "space_group": "Pa-3", "property": "effective masses", "method": {"name": "r²SCAN without spin–orbit coupling or phonons, as the bare bands' conductivity masses, averaged over each edge's carriers at 300 K", "program": "Our DFT code and BoltzTraP2 26.3.1", "known_error": "We have no test on the edges of a gap that may lie between d levels, whose masses depend strongly on the functional."}, "notes": ["The distance to the next band is the least at one k-point, among the states within 0.1 eV of the edge.", "Coordinates of k are in the reciprocal axes of the conventional cell."], "caution": "Some of these results are doubtful; see the notes after them.", "values": {"electron_mass_mₑ": 0.38, "electron_density_of_states_mass_mₑ": 0.38, "effective_density_of_conduction_states_at_300_K_per_cm3": 5.8e+18, "conduction_bottom_at": "Γ", "distance_to_the_next_conduction_band_eV": 1.77, "hole_mass_mₑ": 1.8, "hole_density_of_states_mass_mₑ": 6.4, "effective_density_of_valence_states_at_300_K_per_cm3": 4e+20, "valence_top_at": "near k = (0.45, 0, 0)", "distance_to_the_next_valence_band_eV": 0.0}, "structure": {"cell": {"a": 5.632}, "sites": [["Ru", "4a", 0, 0, 0], ["S", "8c", 0.3878, 0.3878, 0.3878]], "relaxed_in": "r²SCAN", "starting_structure": "a measured one from the Crystallography Open Database"}, "ground_state": {"method": "r²SCAN", "program": "our DFT code", "energy_above_hull_meV_per_atom": 0, "magnetic_order": "none"}, "notes_on_the_results": {"notes": ["The gap of these bands, 0.87 eV, is well under HSE06's with spin–orbit coupling, 1.72, but HSE06 can overstate the gaps of such compounds, so either may be the nearer.", "The remaining notes are on the crystal's structure and ground state.", "An estimate puts this formula's other structure higher. It rests on a stored DFT result in ABINIT's r²SCAN, shifted by a fit to the scale of our DFT code's r²SCAN. Only the shift depends on a structure that a learned potential relaxed.", "At its size, the gap in r²SCAN is typically 20 to 40% too narrow, by our tests, and can be under half the real one."]}, "run_times": {"this_property": ["Our DFT code, r²SCAN single point with band energies, 2 runs (12 atoms, 128 k-points): 4 s (bands at 1 k-point) and 5 s (bands at 35 k-points) on 4 vCPUs (AMD EPYC).", "Our DFT code, r²SCAN single point with band energies, 5 runs (12 atoms, 128 k-points): from 6 s (bands at 198 k-points) to 10 s (bands at 320 k-points) on 16 vCPUs (AMD EPYC), summing to 38 s.", "BoltzTraP2, band interpolation and Boltzmann transport (12 atoms, 7 bands, 625 irreducible k-points): 27 s on 4 vCPUs (Intel Xeon).", "Together these used 13 vCPU-minutes."]}}